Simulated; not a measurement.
{"formula": "AuCr2Te4", "space_group": "Fd-3m", "property": "electric field gradients and quadrupole couplings", "method": {"name": "r²SCAN+rVV10", "program": "dft", "known_error": "In our tests on 74 crystals, none a known magnet or with a U, 83 quadrupole couplings lay typically 10% from the measured ones, but small ones can be far off, and in four salts with nearly degenerate d orbitals Fe's Mössbauer splittings were mostly 1.6 to 3 times too large."}, "notes": ["The gradients are for atoms at rest. Vzz is the tensor's principal value of largest size. A coupling is the size of eQVzz/h, for the isotope's tabulated quadrupole moment Q (Stone, IAEA, INDC(NDS)-0833, 2021).", "Spin–orbit coupling is left out, which can move the gradients at and beside Au and Te. In our tests it moved some heavy elements' by next to nothing, and Bi's in Bi₂Se₃ by over half.", "The gradients are those of the magnetic state, whose order, uneven filling of the orbitals or slight distortion can give a site a gradient or an asymmetry that the structure's symmetry forbids. Where it makes a site's atoms differ, the largest is given. An NQR line leaves out the hyperfine field of that order, which would split it.", "The remaining notes are on the crystal's structure and ground state.", "r²SCAN+rVV10 can give a metal moments that are too large, or that the real one lacks, and can choose the wrong order."], "caution": "Some of these results are doubtful; see the notes after them.", "values": {"sites": {"Au": {"Vzz_1e21_V_per_m2": 0.0}, "Cr": {"Vzz_1e21_V_per_m2": -0.53, "asymmetry": 0.0, "Vzz_axis": "along ⟨111⟩", "isotope": "53Cr", "quadrupole_coupling_size_MHz": 1.92, "highest_NQR_line_MHz": 0.958}, "Te": {"Vzz_1e21_V_per_m2": 13.1, "asymmetry": 0.0}}}, "structure": {"origin_choice": 2, "cell": {"a": 11.365}, "sites": [["Au", "8a", 0.125, 0.125, 0.125], ["Cr", "16d", 0.5, 0.5, 0.5], ["Te", "32e", 0.261, 0.261, 0.261]], "relaxed_in": "r²SCAN+rVV10", "starting_structure": "a guess, made by putting other elements into another crystal's structure, and relaxing or resizing it with learned potentials"}, "ground_state": {"method": "r²SCAN+rVV10", "program": "dft", "energy_above_hull_meV_per_atom": 0, "magnetic_order": "ferromagnetic"}, "notes_on_the_results": {"notes": ["Among the atoms of Cr, Vzz lies along 4 different directions.", "By Löwdin's projections, Cr's d orbitals hold 4.89 electrons, and dxy + dx²−y² − (dxz + dyz)/2 − dz² is −0.03, with z along the axis of Vzz. These counts move charge from anions to cations, so they compare only between sites with like neighbours, and to about 0.03 electron. A positive imbalance makes Vzz more positive, but uneven p orbitals, which aren't counted, often outweigh it.", "At Te, a coarser mesh of k-points may change the gradient by up to a quarter, or by 0.04 × 10²¹ V/m² where it is small."]}, "run_times": {"this_property": ["r²SCAN+rVV10 single point with electric field gradients, 2 runs (14 atoms, spin-polarised): 37 s (6×6×6 k-mesh) and 38 s (8×8×8 k-mesh) on 16 vCPUs (AMD EPYC).", "r²SCAN+rVV10 single point (14 atoms, 6×6×6 k-mesh, spin-polarised): 35 s on 16 vCPUs (AMD EPYC).", "Together these used 29 vCPU-minutes."]}}